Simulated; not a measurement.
{"formula": "K3Bi3SnS8", "space_group": "R-3m", "property": "effective masses", "method": {"name": "r²SCAN+rVV10 without spin–orbit coupling or phonons, as the bare bands' conductivity masses, averaged over each edge's carriers at 300 K", "program": "The DFT code and BoltzTraP2 26.3.1", "known_error": "Without spin–orbit coupling, masses in compounds of Tl, Pb, Bi, Po or At can be far off, and in our tests on two lead chalcogenides were about four times the measured ones or more."}, "notes": ["A carrier's mass is the harmonic mean over directions.", "The distance to the next band is the least at one k-point, among the states within 0.1 eV of the edge.", "Spin–orbit coupling on its heavy atoms can change the masses markedly.", "Coordinates of k are in the reciprocal axes of the conventional cell."], "caution": "The crystal's structure or ground state is in some doubt; see the notes after the results.", "values": {"electron_mass_mₑ": 0.54, "electron_masses_by_direction_mₑ": {"in the ab plane": 0.49, "along c": 0.7}, "electron_density_of_states_mass_mₑ": 0.53, "effective_density_of_conduction_states_at_300_K_per_cm3": 9.8e+18, "conduction_bottom_at": "Γ", "distance_to_the_next_conduction_band_eV": 0.49, "hole_mass_mₑ": 2.0, "hole_masses_by_direction_mₑ": {"in the ab plane": 1.4, "along c": 14}, "hole_density_of_states_mass_mₑ": 8.4, "effective_density_of_valence_states_at_300_K_per_cm3": 6.1e+20, "valence_top_at": "near k = (0.27, 0.27, 0.24)", "distance_to_the_next_valence_band_eV": 0.0}, "structure": {"cell": {"a": 8.027, "c": 22.472}, "sites": [["K", "9d", 0.5, 0, 0.5], ["Bi", "9e", 0.5, 0, 0], ["Sn", "3a", 0, 0, 0], ["S", "6c", 0, 0, 0.262], ["S", "18h", 0.1532, 0.8468, 0.0663]], "relaxed_in": "r²SCAN+rVV10", "starting_structure": "a calculated one from the Alexandria database"}, "ground_state": {"method": "r²SCAN+rVV10", "program": "dft", "energy_above_hull_meV_per_atom": 12, "magnetic_order": "none"}, "notes_on_the_results": {"notes": ["The remaining notes are on the crystal's structure and ground state.", "Spin–orbit coupling narrows the gap in r²SCAN+rVV10 little, if at all. In our tests on such compounds of Pb, Bi or Po, that gap was typically 20 to 30% narrower than HSE06's, which may itself be too wide."]}, "run_times": {"this_property": ["r²SCAN+rVV10 single point with band energies, 2 runs (15 atoms, 25 k-points): 5 s (bands at 1 k-point) and 14 s (bands at 19 k-points) on 4 vCPUs.", "r²SCAN+rVV10 single point with band energies, 5 runs (15 atoms, 25 k-points): from 7 s (bands at 137 k-points) to 27 s (bands at 251 k-points) on 16 vCPUs, summing to 83 s.", "BoltzTraP2, band interpolation and Boltzmann transport (15 atoms, 4 bands, 592 irreducible k-points): 10 s on 4 vCPUs (Intel Xeon).", "Together these used 24 vCPU-minutes."]}}